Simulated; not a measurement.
{"formula": "RhPdZn2", "space_group": "P4/mmm", "property": "Bader charges", "method": {"name": "r²SCAN, with Bader's analysis of the density", "program": "our DFT code", "known_error": "In our tests on over 100 crystals, our DFT code's and VASP's mean charges of an element differed by 0.01 e in the median, and by about 0.3 e at most, in perchlorates, where our DFT code's match a calculation with all the electrons."}, "notes": ["A Bader charge is not an oxidation state: in a salt it's usually smaller, and in an alloy it also counts how the atoms share the space.", "Our own script averages the atoms' charges, and gives any maximum of the density on a bond between two like atoms of a non-metal or metalloid to those atoms.", "Electrons between the atoms, as in an electride, count as an atom's unless the density has a maximum there."], "structure": {"cell": {"a": 3.007, "c": 6.001}, "sites": [["Rh", "1a", 0, 0, 0], ["Pd", "1b", 0, 0, 0.5], ["Zn", "2h", 0.5, 0.5, 0.2419]], "relaxed_in": "r²SCAN", "starting_structure": "a calculated one from the Alexandria database"}, "values": {"mean_charges_e": {"Rh": -0.52, "Pd": -0.43, "Zn": 0.47}, "mean_basin_volumes_Å3": {"Rh": 16.3, "Pd": 16.5, "Zn": 10.8}}, "ground_state": {"method": "r²SCAN", "program": "our DFT code", "energy_above_hull_meV_per_atom": 0, "magnetic_order": "none"}, "run_times": {"this_property": ["Our DFT code, r²SCAN single point with Bader charges (4 atoms, 3,872 k-points): 21 s on 4 vCPUs (AMD EPYC)."]}}